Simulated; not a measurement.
{"formula": "CdSiAsP", "space_group": "I2_12_12_1", "property": "vacancy", "of": {"defect": "P vacancy", "charge": 0}, "method": {"name": "r²SCAN supercell, relaxed in a fixed cell", "program": "dft", "known_error": "In 25 pure metals the vacancy's energy was 0.3 eV from the measured one on average and up to 1.1 eV off, and five vacancies other than O's in compounds with a gap were 0.2 to 1.1 eV too low; no alloy or metallic compound was checked, and of magnetic compounds only two oxides, whose O vacancies were 0.3 and 0.9 eV too high."}, "notes": ["It is in a supercell of 64 atoms that repeats every 11.7 Å.", "In the compound the chemical potential of P is at most its element's, and wherever it is lower, the vacancy costs less by as much.", "Only the neutral defect was calculated, though in a crystal with a gap a charged one may cost less.", "The remaining notes are on the crystal's structure and ground state.", "The gap in r²SCAN is typically 20 to 30% too narrow, by our tests."], "caution": "Some of these results are doubtful; see the notes after them.", "structure": {"cell": {"a": 5.766, "b": 5.846, "c": 10.705}, "sites": [["Cd", "4c", 0, 0.25, 0.1173], ["Si", "4c", 0, 0.25, 0.6208], ["As", "4a", 0.2884, 0, 0.25], ["P", "4b", 0.25, 0.5485, 0]], "relaxed_in": "r²SCAN", "starting_structure": "a calculated one, made by putting other elements into a structure from the Materials Project or the Crystallography Open Database and relaxing it with the learned potential PET-OMat"}, "values": {"formation_energy_with_its_atom_put_in_its_element_eV": 2.87, "the_same_with_no_atom_moved_eV": 3.43, "element_as": "black P (space group Cmce; measured enthalpies usually start from red P or else from white P, which lies higher)", "change_of_net_moment_muB": null}, "ground_state": {"method": "r²SCAN", "program": "dft", "energy_above_hull_meV_per_atom": 6, "magnetic_order": "none"}, "notes_on_the_results": {"notes": ["The energy with no atom moved is rough, since it adds the gain by relaxing as found on the relaxation's coarser k-points.", "Relaxing moves the nearest atoms: 2 Si by 0.02 Å outwards on average; 2 Cd by between 1.45 Å inwards and 0.38 Å outwards. The distances that shorten by 0.4 Å or more, to under 3.6 Å, are 1 Cd–Si from 4.11 to 2.77 Å and 1 Cd–Si from 3.88 to 2.78 Å.", "It has no moment in this cell, where both spins share an odd number of electrons equally, though a lone vacancy would have at least one unpaired. The crystal's gap in r²SCAN is 1.49 eV, and the vacancy leaves 1.0 electrons in it, about 0.4 eV above the valence band, and 1.0 empty states in it, about 0.4 eV above the valence band.", "The final run's finer k-points raised the vacancy's energy by 0.13 eV, which is included. A learned potential (PET-OMat) gave DFT its first guess. It also pushed the atoms around this vacancy to look for other minima, and the lowest that it reached in that way led DFT to the form that counts. Such a search can miss a still lower one. Also relaxed: the same site from its first guess, 0.18 eV higher (its largest move is Cd's 0.58 Å, its shortest new contact is Cd–Cd at 3.04 Å and its highest filled level lies about 0.5 eV above the valence band)."]}, "run_times": {"this_property": ["The learned potential PET-OMat, relaxations of a supercell with a vacancy (63 atoms, 1 defect position): 40 s on 16 vCPUs (Intel Xeon).", "r²SCAN relaxation in a fixed cell, 4 runs (4 k-points): from 17 s (64 atoms, 5 steps) to 87 s (63 atoms, 11 steps) on 16 vCPUs, summing to 3.4 min.", "r²SCAN single point, 7 runs (63 atoms): from 41 s (4 k-points, spin-polarised) to 78 s (3×3×3 k-mesh) on 16 vCPUs (Intel Xeon), summing to 5.8 min.", "r²SCAN single point, 3 runs: from 18 s (8 atoms, 32 k-points) to 70 s (63 atoms, 4 k-points) on 4 vCPUs (Intel Xeon), summing to 2.3 min.", "Together these used 2.8 vCPU-hours.", "Its runs, timed or not, include those on the perfect crystal, but not any shared ones behind its element's energy."]}}